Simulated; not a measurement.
{"formula": "Y4CoInGe4", "space_group": "C2/m", "property": "relaxed structure and formation energy", "method": {"name": "r²SCAN", "program": "dft", "known_error": "On magnetic metals in our tests, it missed measured formation enthalpies by 0.08 eV per atom and volumes by 2% on average. Its competing phases and elements may have used any of our builds. Put on one zero, their energies agreed within 0.13 meV per atom in nine of ten, but about one magnetic run in fifty ended in another state."}, "notes": ["A learned potential took the relaxation's first steps, and DFT finished it. No distortion of lower symmetry was looked for, except any that an order of spins or orbitals brings, so the crystal may be unstable against one.", "The hull is built from a list of measured and predicted phases of these elements, in the same method. Most of those were relaxed by a learned potential and then loosely by DFT, which in a few left the potential's cell as it was.", "In our tests the cohesive energies of 22 transition metals missed by 0.4 eV per atom on average, and a compound carries its elements' errors in proportion.", "A label such as Y1 counts that element's sites, in the structure's order.", "Our list of phases has no other structure of this formula, so none was compared.", "r²SCAN puts the magnetic metals Cr, Fe and Co too low in energy beside many of their compounds, so one that has been made can seem unstable, most of all where that element is among its competing phases. In our tests, the formation energies of CoSb, Co₂P, Zr₂Co, HfCo₂, FeGe, FeSi and Cr₃Si lay about 0.1 to 0.2 eV per atom above measured ones, but those of Pt's alloys with Cr or Fe (CrPt₃, FePt, FePt₃ and Fe₃Pt) lay about as far below.", "r²SCAN can give a metal moments that are too large, or that the real one lacks, and can choose the wrong order."], "caution": "Some of these results are doubtful; see the notes after them.", "values": {"formation_energy_eV_per_atom": -0.824, "energy_above_hull_meV_per_atom": 0, "cohesive_energy_eV_per_atom": 4.74, "band_gap_eV": 0.0, "states_at_fermi_level_per_eV_per_atom": 0.29, "unenhanced_sommerfeld_coefficient_mJ_per_K2_per_mol_of_atoms": 0.69, "density_g_per_cm3": 6.46, "volume_Å3_per_atom": 21.08, "magnetic_order": "antiferromagnetic", "kind_of_order_is_decided_in_this_method": true, "net_moment_μB_per_formula_unit": 0.0, "dimensions_of_bonding": 3, "is_polar": false, "nearest_neighbours_Å": {"Co–Ge": 2.38, "Ge–Ge": 2.63, "In–Ge": 2.86, "Y–Ge": 2.91}, "neighbours": {"Y1": "6 Ge at 2.94 to 2.99 Å, 2 Co at 3.37 Å and 6 Y (1 at 3.53, 2 at 3.62 and 3 at 3.65 Å)", "Y2": "7 Ge at 2.91 to 3.26 Å, 3 Co (1 at 2.98 and 2 at 3.03 Å), 2 In at 3.42 Å and 2 Y at 3.58 and 3.65 Å", "Y3": "6 Ge (2 at 2.97, 2 at 3.03 and 2 at 3.13 Å), 1 Co at 3.13 Å, 2 In at 3.40 Å and 3 Y (1 at 3.58 and 2 at 3.62 Å)", "Y4": "6 Ge (2 at 2.95, 2 at 3.12 and 2 at 3.16 Å), 4 In (2 at 3.41 and 2 at 3.42 Å) and 1 Y at 3.53 Å", "Co": "4 Ge (2 at 2.38, 1 at 2.44 and 1 at 2.46 Å), 6 Y at 2.98 to 3.37 Å and 2 Co at 3.15 Å", "In1": "4 Ge (2 at 2.86 and 2 at 3.02 Å) and 8 Y (4 at 3.40 and 4 at 3.42 Å)", "In2": "4 Ge (2 at 2.88 and 2 at 2.93 Å) and 8 Y (4 at 3.41 and 4 at 3.42 Å)", "Ge1": "1 Ge at 2.65 Å, 2 In at 2.86 and 2.88 Å and 6 Y (2 at 2.95, 2 at 3.03 and 2 at 3.08 Å)", "Ge2": "1 Co at 2.44 Å, 1 Ge at 2.63 Å, 6 Y (2 at 2.91, 2 at 2.95 and 2 at 3.12 Å) and 1 In at 2.93 Å", "Ge3": "1 Ge at 2.63 Å, 7 Y at 2.97 to 3.16 Å and 1 In at 3.02 Å", "Ge4": "3 Co (2 at 2.38 and 1 at 2.46 Å), 1 Ge at 2.65 Å and 6 Y at 2.94 to 3.26 Å"}, "lowest_mixture_of_other_formulas": [{"formula": "Y4Co2InGe4", "space_group": "C2/m", "share_of_atoms": 0.471, "formation_energy_eV_per_atom": -0.773, "structure_is_from": "OQMD"}, {"formula": "YGe", "space_group": "Cmcm", "share_of_atoms": 0.371, "formation_energy_eV_per_atom": -0.977, "structure_is_from": "the Materials Project"}, {"formula": "Y7Co4InGe12", "space_group": "P4/m", "share_of_atoms": 0.086, "formation_energy_eV_per_atom": -0.683, "structure_is_by_analogy": true}, {"formula": "YIn3", "space_group": "Pm-3m", "share_of_atoms": 0.071, "formation_energy_eV_per_atom": -0.528, "structure_is_from": "the Materials Project"}], "energy_above_that_mixture_meV_per_atom": 0}, "structure": {"cell": {"a": 20.079, "b": 4.228, "c": 10.28, "beta": 104.98}, "sites": [["Y", "4i", 0.2778, 0, 0.1488], ["Y", "4i", 0.3671, 0, 0.5063], ["Y", "4i", 0.3692, 0, 0.8557], ["Y", "4i", 0.4597, 0, 0.2303], ["Co", "4i", 0.2407, 0, 0.6073], ["In", "2a", 0, 0, 0], ["In", "2c", 0, 0, 0.5], ["Ge", "4i", 0.0659, 0, 0.2827], ["Ge", "4i", 0.1368, 0, 0.6896], ["Ge", "4i", 0.141, 0, 0.9477], ["Ge", "4i", 0.2026, 0, 0.3595]], "relaxed_in": "r²SCAN", "before_relaxation": {"source": "a guess, made by putting other elements into another crystal's structure, and relaxing or resizing it with learned potentials", "space_group": "C2/m", "cell": {"a": 20.217, "b": 4.233, "c": 10.265, "beta": 104.87}, "sites": [["Y", "4i", 0.278, 0, 0.151], ["Y", "4i", 0.3666, 0, 0.5057], ["Y", "4i", 0.3705, 0, 0.8566], ["Y", "4i", 0.4601, 0, 0.2316], ["Co", "4i", 0.2403, 0, 0.613], ["In", "2a", 0, 0, 0], ["In", "2c", 0, 0, 0.5], ["Ge", "4i", 0.0671, 0, 0.2845], ["Ge", "4i", 0.1361, 0, 0.692], ["Ge", "4i", 0.1421, 0, 0.9482], ["Ge", "4i", 0.2043, 0, 0.3624]]}}, "notes_on_the_results": {"notes": ["The states at the Fermi level are averaged over about 0.1 eV. Its bands overlap so little that this average may be what gives it most of them, so they and the Sommerfeld coefficient are only rough.", "The formation energy is relative to hcp Y (ferromagnetic in r²SCAN, unlike the real metal; the moments lower that metal by about 40 meV per Y atom), ferromagnetic fcc Co (lower in r²SCAN than its usual form), tetragonal In and diamond Ge.", "The relaxed crystal is itself among the listed phases, one built by analogy with a form of Tb₄RhInGe₄.", "It has no gap, as the valence and conduction bands overlap, by at least 0.20 eV."]}, "run_times": {"relaxation_and_ground_state": ["The learned potential PET-OMat, first guess at the structure, which DFT may not use (20 atoms): 10 s on 4 vCPUs (AMD EPYC).", "r²SCAN single point (20 atoms, 24 k-points, spin-polarised): 71 s on 4 vCPUs (Intel Xeon).", "r²SCAN single point, 18 runs: from 21 s (20 atoms, 120 k-points, spin-polarised, light settings) to 5.1 min (40 atoms, 60 k-points, spin-polarised, light settings) on 16 vCPUs, summing to 26 min.", "r²SCAN relaxation, 2 runs (spin-polarised): 2.3 min (20 atoms, 108 k-points, 6 steps) and 4.1 min (40 atoms, 120 k-points, 7 steps) on 16 vCPUs (Intel Xeon).", "r²SCAN single point with band energies, 3 runs (40 atoms, 120 k-points, spin-polarised): from 2.2 min (bands at 69 k-points) to 3.6 min (bands at 101 k-points) on 16 vCPUs, summing to 8.9 min.", "Together these used 11 vCPU-hours."]}}